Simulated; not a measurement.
{"formula": "SrCuScSe2S", "space_group": "Cmcm", "property": "point defect", "of": {"defect": "N on S's site"}, "method": {"name": "r²SCAN supercell at one k-point, searched from several starting structures in PBEsol, corrected for its size, and set against HSE06's band edges", "program": "VASP 6.6.1, with our DFT code for the band edges and the permittivity, and pydefect 0.10.1 for the correction", "known_error": "Twenty-four acceptors' levels were 0.26 eV from measured ones on average, and mostly too deep; formation energies were 0.5 eV off for Schottky and Frenkel pairs, nearly all in halides, and a like calculation of neutral oxygen vacancies was 0.8 eV off."}, "notes": ["Charges from +1 to −1 were calculated, in a supercell of 60 atoms whose images lie 9.9 Å apart. There, at one mean-value k-point, away from Γ, VASP relaxed ten defect structures with PBEsol, and then, with r²SCAN, the best at each charge that the defect held. A relaxation stops, often at its first step in the second functional, once it is predicted to gain under 4 meV more in the first or 8 meV in the second, and that gain is counted. One that runs out of steps may have up to 50 meV left. The size correction (after Kumagai and Oba) uses a static permittivity of 14 to 21 by axis.", "N₂ is taken as no richer than at 1000 K and 1 bar, and all else is at 0 K.", "Only the nearest neighbours are listed, so longer bonds may be left out.", "The remaining notes are on the crystal's structure and ground state.", "r²SCAN puts Cu's and Ag's filled d levels too high, so such a compound's gap is typically 0.6 to 1.1 eV too narrow, and can close."], "caution": "Some of these results are doubtful; see the notes after them.", "values": {"host_band_gap_eV": 1.62, "stable_charges": [0, -1], "transition_levels": [{"charges": "0/-1", "above_valence_band_eV": 0.02, "below_conduction_band_eV": 1.59, "kind": "shallow acceptor"}], "formation_energy_with_fermi_level_at_valence_band_top_eV": {"0": 3.0, "-1": 3.02}, "formation_energy_with_fermi_level_in_mid_gap_eV": 2.21, "growth_for_these_energies": {"favours_the_defect": "most", "chemical_potentials_from_elements_at_0_K_eV": {"N": -1.03, "S": -1.26}, "in_equilibrium_with": ["elemental Cu", "N₂ gas at 1000 K and 1 bar", "solid SrSe from the Materials Project", "solid SrSc₂S₄ from the Materials Project", "solid SrSc₂Se₄ (structure by analogy)"]}}, "structure": {"cell": {"a": 3.935, "b": 13.292, "c": 9.914}, "sites": [["Sr", "4c", 0, 0.2606, 0.25], ["Cu", "4c", 0, 0.5253, 0.25], ["Sc", "4a", 0, 0, 0], ["Se", "8f", 0, 0.3635, 0.5564], ["S", "4c", 0, 0.9319, 0.25]], "relaxed_in": "r²SCAN", "starting_structure": "a calculated one from the Open Quantum Materials Database"}, "ground_state": {"method": "r²SCAN", "program": "our DFT code", "energy_above_hull_meV_per_atom": 0, "magnetic_order": "none"}, "notes_on_the_results": {"notes": ["Aligned by the mean electrostatic potential, HSE06's valence-band top lies 0.49 eV below r²SCAN's, and its conduction-band bottom 0.15 eV above r²SCAN's, whose gap is 0.98 eV with the supercell's settings. Unless it is said below, a deep level stays put while those edges move, so its depth changes by that edge's shift.", "The level (0/−1) is shallow: no deeper state of its hole was found by a search that began in PBEsol, and a hydrogen-like model with a calculated band mass of 0.54 free-electron masses binds it by roughly 0.023 eV.", "At a charge of −1, it has 2 Cu at 2.11 Å, 2 Sc at 2.14 Å and 2 Sr at 2.93 Å, where S had 2 Cu at 2.33 Å, 2 Sc at 2.64 Å and 2 Sr at 3.01 Å.", "With the Fermi level at the valence-band top, the formation energy is 5.09 eV at a charge of +1. By these runs that charge is never stable, and in a larger cell the defect may not keep it."]}, "run_times": {"this_property": ["Our DFT code, r²SCAN single point (12 atoms, 48 k-points): 14 s on 4 vCPUs (Intel Xeon).", "Our DFT code, HSE06 single point with band energies (12 atoms, 81 k-points, bands at 1 k-point): 94 s on 16 vCPUs (AMD EPYC).", "Our DFT code, r²SCAN single point with band energies (12 atoms, 96 k-points, bands at 4 k-points): 33 s on 4 vCPUs (Intel Xeon).", "Our DFT code, r²SCAN DFPT Γ-point phonons, permittivity and Born charges with their ground state (12 atoms, 96 k-points, further k-points of its own for the field's response): 53 s on 16 vCPUs (AMD EPYC).", "pydefect, finite-size charge corrections, 9 runs: 2 to 3 s each on 4 vCPUs (AMD EPYC), summing to 22 s.", "Its runs, timed or not, include those on the perfect crystal, and any on an element, but not those behind its hull of competing phases."]}}